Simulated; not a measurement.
{"fragment": "HCl", "formula": "HCl", "covered_by": "Cl*, 8 in the cell, or 7.8 a nm²", "face": "IrAl(110)", "about": "Part of a network of reactions for the thermal atomic layer deposition of IrAl on itself. The slab was cut from the crystal at rev-vdW-DF2's lattice (a = 3.006 Å), and is 6.5 Å thick, with its lowest 50% of atoms held and Al and Ir outermost. In rev-vdW-DF2 it had the lowest surface energy, by only 1 to 3%, of 8 endings of 5 low-index faces that aren't polar, each in its smallest cell, at chemical potentials midway between those of the film's equilibria with its two neighbouring solids. In rev-vdW-DF2's tests of this slab with Cl, CO and an adatom, a finer k-mesh than the energies' moved an energy of adsorption by up to 0.04 eV (2.2%), a wider cell (where the site was the same) by 0.02 eV (1.0%), and more held layers by 0.08 eV (4.1%), where the percentages are of those energies' mean size.", "method": "Plane-wave PAW DFT in our DFT code. rev-vdW-DF2 made the structures and vibrations, from starts that learned potentials proposed, and r²SCAN+rVV10, optB88-vdW and RPBE are single points on those structures. optB88-vdW is close kin to rev-vdW-DF2, so their agreement shows little. RPBE has no dispersion, so it binds large fragments too weakly, to the slab and to each other. A star marks what is adsorbed. Energies are electronic, with no zero-point energy unless they say so. PET-MAD ran with D3 dispersion. The slab is Al32Ir32, with its lowest 32 atoms held, in a cell of 1.02 nm² by 25 Å, with a dipole correction. Its k-mesh is 2×2 shifted for structures and 3×3 for energies, which are extrapolated from a Gaussian smearing of 0.2 eV. Each energy had a search for lower electronic states. rev-vdW-DF2's also tested for a magnet, and the other methods have spin only where it found one. In a bond or a structure the slab's atoms are marked (s) and the layer's (l), and z is from the slab's highest atom under the layer alone. Atoms count as bonded within 1.22 times the sum of their covalent radii plus 0.1 Å, and hollows of different stacking aren't told apart. Wavenumbers are with the slab held still, so by the reduced mass the stretch of a bond to one of its atoms is too low, by up to about half where that atom is much the lighter. The layer is held still too, so the stretch of a heavy atom's bond to one of its light atoms can be several times too low. The layer's copies are spectators, and whatever the equation names is added to them. Every structure has that same count, which stay whole on the slab but are arranged anew, and its energy is taken against the layer alone, as its own search arranged it, which needn't be the lowest way. What is added can squeeze the spectators into the rest of a small cell, which can cost more than on a wide face at this coverage. Only a metal atom that is added, bare or in a complex, may bond to spectators, and not if one of its ligands is their like. Any other bond to one counts as another species, and so as another step. Whether such a layer would form, or last at a process's temperature, isn't tested here.", "the_layer_alone_in_rev-vdW-DF2": {"copies_by_their_bonds": {"Cl to 2 Al and 1 Ir": 8}}, "known_errors": ["Against 9 binding energies of H, O and small molecules on Ru, Rh and Ir, derived from measurements, the mean absolute error was 0.33 eV (29% of the mean size) in rev-vdW-DF2, 0.49 (43%) in r²SCAN+rVV10, 0.33 (29%) in optB88-vdW and 0.29 (25%) in RPBE. In rev-vdW-DF2, all of them were too strong. RPBE's error is mostly that of NH₃ and two alkanes, which it binds too weakly or not at all. In rev-vdW-DF2, 7 differences between them of over 0.2 eV (0.61 on average) were 25% off, and 100% had the right sign. So rev-vdW-DF2 missed our pass mark (0.2 eV and 25%, with differences under 50% off and 85% right in sign). Trends between faces are barely tested. No measured case had a halogen, a precursor or a large ligand, or was on Mo or a compound.", "That check is of clean faces. Among spectators only two values were checked, water's binding among O on Ru and CO's barrier to burning among O on Rh (with 0.44 of a layer, against the measured 0.5), and the mean absolute error was 0.18 eV (20% of the mean size) in rev-vdW-DF2, 0.33 (37%) in r²SCAN+rVV10, 0.18 (21%) in optB88-vdW and 0.27 (30%) in RPBE. These are too few for a pass.", "A lower arrangement may exist. A fragment that is no step's reactant has seldom had such a start.", "Of 161 random states and tops on covered faces, a search twice as long from another seed found one lower by over 0.1 eV for 29 (18%), by 1.12 eV at most, and only a higher one for 25. It found one for 1 of the 2 that had none.", "In 14 random cases with no spin in the narrower cells, VASP's r²SCAN+rVV10 gave the saddles' heights over their two ends within 0.008 eV of this program's on average (1.0% of their mean size), and 0.04 eV at worst."], "search": "The learned potential PET-MAD relaxed 72 starts, and then 32 changes to the lowest. Some were set aside, as it bonded to a spectator (8 starts); it broke up (1 start); a spectator rose out of contact with the slab (1 start). Another learned potential relaxed the lowest again. DFT relaxed 4 of the proposed structures.", "reaction": "HCl(g) → HCl*", "its_energy_eV": {"covered": {"rev-vdW-DF2": -0.16, "r²SCAN+rVV10": -0.17, "optB88-vdW": -0.2, "RPBE": 0.04, "range": "0.24 eV, 168% of their mean size (0.04 eV without RPBE)", "signs": "differ, but only by RPBE's"}, "clean": {"rev-vdW-DF2": -0.27, "r²SCAN+rVV10": -0.28, "optB88-vdW": -0.3, "RPBE": -0.02}}, "rise_from_the_clean_face_eV": {"rev-vdW-DF2": 0.11, "r²SCAN+rVV10": 0.11, "optB88-vdW": 0.1, "RPBE": 0.06, "range": "0.05 eV, of values near zero (0.01 eV without RPBE)", "signs": "agree"}, "in_rev-vdW-DF2": {"bonded": "it lies clear of the slab", "bonded_on_the_clean_face": "no bond to the slab", "bonds_to_the_slab_Å": "none, and the nearest contact is 4.17 Å", "own_bonds_Å": {"Cl1–H2": 1.3}, "bader_charge_e": -0.01, "bader_charges_e": {"Cl1": -0.3, "H2": 0.28}, "work_function_eV": {"the_layer_alone": 5.58, "with_it": 5.93}, "wavenumbers_cm-1": "12 38 61 201 244 2740", "to_the_nearest_spectators_Å": ["H2–Cl(l) 2.43", "Cl1–Cl(l) 3.61", "Cl1–Cl(l) 3.97"], "structure_Å": "Cl1 0.00 0.00 4.77; H2 0.57 -0.55 3.74; Cl(l) 1.63 -1.60 1.81; Cl(l) -1.84 0.85 1.78; Cl(l) 1.58 2.10 1.79"}, "run_times": ["a search for a fragment's layers with the learned potential PET-MAD (80 atoms): 2,032 s on 16 vCPUs (AMD EPYC).", "anneals by molecular dynamics, and relaxations with a learned potential, and not DFT (72 atoms): 93 s on one shared H100.", "relaxations with a learned potential, and not DFT, 2 runs (72 to 74 atoms): 1 to 2 s each on one shared H100.", "rev-vdW-DF2 relaxation of a slab in our DFT code, 7 runs (72 to 74 atoms): 51 to 424 s each on 16 vCPUs (AMD EPYC, Intel Xeon).", "rev-vdW-DF2 single point on a slab in our DFT code, with a search for lower electronic states, 4 runs (72 to 74 atoms): 19 to 331 s each on 16 vCPUs (AMD EPYC).", "a search for a fragment's poses with the learned potential PET-MAD (66 atoms): 126 s on 16 vCPUs (Intel Xeon).", "a search for a fragment's poses among spectators with the learned potential PET-MAD (74 atoms): 191 s on 16 vCPUs (Intel Xeon).", "r²SCAN+rVV10 single point on a slab in our DFT code, with a search for lower electronic states, 2 runs (72 to 74 atoms): 133 to 279 s each on 16 vCPUs (AMD EPYC, Intel Xeon).", "optB88-vdW single point on a slab in our DFT code, with a search for lower electronic states, 2 runs (72 to 74 atoms): 43 to 192 s each on 16 vCPUs (AMD EPYC, Intel Xeon).", "RPBE single point on a slab in our DFT code, with a search for lower electronic states, 2 runs (72 to 74 atoms): 35 to 53 s each on 16 vCPUs (AMD EPYC, Intel Xeon).", "rev-vdW-DF2 force constants of an adsorbate by finite differences in our DFT code (74 atoms): 121 s on 16 vCPUs (AMD EPYC)."]}